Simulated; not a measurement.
{"formula": "U2RuC2", "space_group": "I4/mmm", "property": "Raman spectrum", "method": {"name": "harmonic modes at Γ, from force constants by displacements in r²SCAN", "program": "The DFT code, with our own scripts for the modes and their symmetries", "known_error": "In our tests on 8 metals, half of 23 measured Raman lines were met within 2.1%, but three were 13 to 15% off."}, "notes": ["Only a few kinds of bond are examined in naming a mode's motion, so it may also stretch others.", "The lines' areas aren't calculated.", "Scattering by magnons is left out.", "The k-points can move a metal's low modes far: in our tests a denser mesh raised one by half in one metal, and made a large imaginary one real in another.", "The vibrations are calculated without spin–orbit coupling, which can shift them with such heavy atoms.", "The remaining notes are on the crystal's structure and ground state.", "A partly filled 5f shell has several states in r²SCAN, and a calculation can end in one that is up to 0.1 eV per atom above the lowest, with another gap and another ranking of the magnetic orders. In our tests, r²SCAN's volumes for metals with moments on uranium ran from 4% too small to 7% too large. In our tests against measurement, r²SCAN bound uranium's carbides too weakly, by 0.05 to 0.3 eV per atom, and most where they have least carbon.", "DFT can miss strong correlation in the 5f bands of uranium, so the real states at the Fermi level may be quite different.", "r²SCAN can give a metal moments that are too large, or that the real one lacks, and can choose the wrong order."], "caution": "Some of these results are doubtful; see the notes after them.", "structure": {"cell": {"a": 3.429, "c": 12.67}, "sites": [["U", "4e", 0, 0, 0.3551], ["Ru", "2a", 0, 0, 0], ["C", "4e", 0, 0, 0.1713]], "relaxed_in": "r²SCAN", "starting_structure": "a calculated one from the Materials Project"}, "values": {"lines_allowed_by_symmetry": 4, "strongest_line_cm-1": null, "strongest_line_percent_of_area": null, "strongest_line_efficiency_1e-9_per_cm_per_sr": null, "total_efficiency_1e-9_per_cm_per_sr": null, "lines": [{"frequency_cm-1": 95, "symmetry": "Eg", "kinetic_energy_and_motion": "U 97%"}, {"frequency_cm-1": 165, "symmetry": "A1g", "kinetic_energy_and_motion": "U 100%"}, {"frequency_cm-1": 401, "symmetry": "Eg", "kinetic_energy_and_motion": "C 97%"}, {"frequency_cm-1": 582, "symmetry": "A1g", "kinetic_energy_and_motion": "C 100%; stretches Ru–C"}], "optical_modes_by_where_symmetry_allows_them": {"Raman": "2A1g + 2Eg", "infrared": "2A2u + 2Eu"}}, "ground_state": {"method": "r²SCAN", "program": "dft", "energy_above_hull_meV_per_atom": 0, "magnetic_order": "antiferromagnetic"}, "notes_on_the_results": {"notes": ["In r²SCAN the crystal has no gap, so any laser would be in resonance.", "A separate calculation of its harmonic spectrum, by frozen waves, found no imaginary mode at its own wavevectors.", "The remaining notes are on the crystal's structure and ground state.", "The ground state's moments on uranium are the spins alone, without the orbital moments that spin–orbit coupling brings. The real moments on uranium, and their order, may be quite different, and in many such metals they vanish."]}, "run_times": {"this_property": ["r²SCAN finite-difference Γ-point phonons with their ground state (10 atoms, 588 k-points, spin-polarised): 11 min on 16 vCPUs (Intel Xeon)."]}}